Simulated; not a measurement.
{"formula": "LaMg8Pd4", "space_group": "I4/mmm", "property": "relaxed structure and formation energy", "method": {"name": "r²SCAN", "program": "dft", "known_error": "On alloys and other crystals with few anions or none in our tests, it missed measured formation enthalpies by 0.05 eV per atom and volumes by 1.5% on average. Its competing phases and elements may have used any of our builds. Put on one zero, their energies agreed within 0.13 meV per atom in nine of ten, but about one magnetic run in fifty ended in another state."}, "notes": ["A learned potential took the relaxation's first steps, and DFT finished it. No distortion of lower symmetry was looked for, except any that an order of spins or orbitals brings, so the crystal may be unstable against one.", "The hull is built from a list of measured and predicted phases of these elements, in the same method. Most of those were relaxed by a learned potential and then loosely by DFT, which in a few left the potential's cell as it was.", "In our tests the cohesive energies of 22 transition metals missed by 0.4 eV per atom on average, and a compound carries its elements' errors in proportion.", "The states at the Fermi level are averaged over about 0.1 eV.", "A label such as Mg1 counts that element's sites, in the structure's order.", "The formation energy is relative to double hcp La, hcp Mg and fcc Pd (ferromagnetic in r²SCAN, unlike the real metal; the moments lower that metal by about 10 meV per Pd atom).", "Our list of phases has no other structure of this formula, so none was compared."], "values": {"formation_energy_eV_per_atom": -0.481, "energy_above_hull_meV_per_atom": 51, "cohesive_energy_eV_per_atom": 3.1, "band_gap_eV": 0.0, "states_at_fermi_level_per_eV_per_atom": 0.49, "unenhanced_sommerfeld_coefficient_mJ_per_K2_per_mol_of_atoms": 1.16, "density_g_per_cm3": 4.99, "volume_Å3_per_atom": 19.44, "magnetic_order": "none", "dimensions_of_bonding": 3, "is_polar": false, "nearest_neighbours_Å": {"Mg–Pd": 2.77, "La–Mg": 3.21}, "neighbours": {"La": "12 Mg (4 at 3.21 and 8 at 3.51 Å) and 8 Pd at 3.63 Å", "Mg1": "4 Pd at 2.88 Å, 9 Mg (5 at 3.03 to 3.05 and 4 at 3.55 Å) and 1 La at 3.21 Å", "Mg2": "4 Pd at 2.77 Å, 6 Mg (2 at 2.96, 2 at 3.03 and 2 at 3.05 Å) and 2 La at 3.51 Å [distorted icosahedron]", "Pd": "8 Mg (4 at 2.77 and 4 at 2.88 Å), 2 Pd at 2.82 Å and 2 La at 3.63 Å [icosahedron]"}, "lowest_mixture_of_other_formulas": [{"formula": "Mg2Pd", "space_group": "Fd-3m", "share_of_atoms": 0.692, "formation_energy_eV_per_atom": -0.528, "structure_is_from": "the Materials Project"}, {"formula": "LaMg2Pd", "space_group": "Cmcm", "share_of_atoms": 0.308, "formation_energy_eV_per_atom": -0.54, "structure_is_from": "the Materials Project"}], "energy_above_that_mixture_meV_per_atom": 51}, "structure": {"cell": {"a": 9.472, "c": 5.635}, "sites": [["La", "2a", 0, 0, 0], ["Mg", "8i", 0.3393, 0, 0], ["Mg", "8j", 0.2787, 0.5, 0], ["Pd", "8f", 0.25, 0.25, 0.25]], "relaxed_in": "r²SCAN", "before_relaxation": {"source": "a calculated one from the Alexandria database", "space_group": "I4/mmm", "cell": {"a": 9.51, "c": 5.681}, "sites": [["La", "2a", 0, 0, 0], ["Mg", "8i", 0.3391, 0, 0], ["Mg", "8j", 0.2794, 0.5, 0], ["Pd", "8f", 0.25, 0.25, 0.25]]}}, "notes_on_the_results": {"notes": ["No lower state came from starting with parallel spins."]}, "run_times": {"relaxation_and_ground_state": ["The learned potential PET-MAD, first guess at the structure, which DFT may not use (13 atoms): 12 s on 4 vCPUs (AMD EPYC).", "r²SCAN single point, 5 runs (13 atoms): from 9 s (160 k-points, light settings) to 19 s (160 k-points, spin-polarised, light settings) on 4 vCPUs (AMD EPYC), summing to 79 s.", "r²SCAN relaxation (13 atoms, 160 k-points, 5 steps): 13 s on 16 vCPUs (AMD EPYC).", "r²SCAN single point with band energies (13 atoms, 180 k-points, bands at 94 k-points): 10 s on 16 vCPUs (AMD EPYC).", "Together these used 12 vCPU-minutes."]}}